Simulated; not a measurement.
{"formula": "C14H16CdI2N4O2", "space_group": "C2/c", "property": "Bader charges", "method": {"name": "r²SCAN+rVV10, with Bader's analysis of the density", "program": "our DFT code", "known_error": "In our tests on over 100 crystals, our DFT code's and VASP's mean charges of an element differed by 0.01 e in the median, and by about 0.3 e at most, in perchlorates, where our DFT code's match a calculation with all the electrons."}, "notes": ["Sites are numbered by element in the order of the structure's list, and are given only where an element's atoms differ by 0.05 e or more.", "A Bader charge is not an oxidation state: in a salt it's usually smaller, and in an alloy it also counts how the atoms share the space.", "Our own script averages the atoms' charges, and gives any maximum of the density on a bond between two like atoms of a non-metal or metalloid to those atoms.", "The values leave out spin–orbit coupling.", "The remaining notes are on the crystal's structure and ground state.", "In a crystal of molecules, the gap in r²SCAN+rVV10 was typically 35 to 45% narrower than by G₀W₀ in our tests.", "With spin–orbit coupling a gap in r²SCAN+rVV10 is usually too narrow, so it needn't be nearer the real one than the gap without."], "caution": "The crystal's structure or ground state is in some doubt; see the notes after the results.", "values": {"mean_charges_e": {"N": -1.34, "H": 0.13, "Cd": 0.97, "C": 0.42, "O": -1.24, "I": -0.53}, "charges_of_unlike_sites_e": {"H1": 0.07, "H2": 0.06, "H3": 0.03, "H4": 0.44, "H5": 0.08, "H6": 0.13, "H7": 0.1, "H8": 0.1, "C1": -0.05, "C2": 0.42, "C3": 1.5, "C4": 0.54, "C5": 0.02, "C6": 0.53, "C7": -0.01}, "mean_basin_volumes_Å3": {"N": 14.2, "H": 6.0, "Cd": 20.4, "C": 9.4, "O": 17.7, "I": 52.7}}, "structure": {"cell": {"a": 9.963, "b": 11.147, "c": 16.126, "beta": 92.17}, "sites": [["N", "8f", 0.0218, 0.0279, 0.1399], ["N", "8f", 0.0397, 0.2829, 0.9511], ["H", "8f", 0.001, 0.4505, 0.1249], ["H", "8f", 0.0748, 0.4371, 0.6882], ["H", "8f", 0.0992, 0.4293, 0.8385], ["H", "8f", 0.1153, 0.2685, 0.9116], ["H", "8f", 0.1579, 0.1048, 0.3289], ["H", "8f", 0.1571, 0.2615, 0.4359], ["H", "8f", 0.1997, 0.0387, 0.5955], ["H", "8f", 0.2118, 0.1065, 0.9813], ["Cd", "4e", 0, 0.9029, 0.25], ["C", "8f", -0.0013, 0.4541, 0.639], ["C", "8f", 0.0296, 0.2001, 0.0144], ["C", "8f", 0.0368, 0.3848, 0.5638], ["C", "8f", 0.0757, 0.1099, 0.3708], ["C", "8f", 0.0761, 0.1977, 0.431], ["C", "8f", 0.1226, 0.0293, 0.0868], ["C", "8f", 0.1297, 0.1119, 0.0236], ["O", "8f", 0.129, 0.4148, 0.5206], ["I", "8f", 0.2493, 0.1953, 0.7744]], "relaxed_in": "r²SCAN+rVV10", "starting_structure": "a measured one from the Crystallography Open Database"}, "ground_state": {"method": "r²SCAN+rVV10", "program": "our DFT code", "energy_above_hull_meV_per_atom": 162, "magnetic_order": "none"}, "notes_on_the_results": {"notes": ["The remaining notes are on the crystal's structure and ground state.", "Its volume ends 7% smaller than in the measured structure from which it began. The calculation leaves out thermal and zero-point expansion.", "The ground state's band edges weren't searched for again with spin–orbit coupling, so its gap with that may be too wide."]}, "run_times": {"this_property": ["Our DFT code, r²SCAN+rVV10 single point with Bader charges (78 atoms, 50 k-points): 55 s on 16 vCPUs (Intel Xeon)."]}}